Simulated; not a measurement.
{"formula": "CrCl2", "space_group": "P2_1/c", "property": "refractive index and optical absorption", "method": {"name": "r²SCAN+U by independent particles, moved to HSE06's gap, without excitons, local fields, phonons or spin–orbit coupling", "program": "dft", "known_error": "We have no test on magnets, and in our tests on 54 other crystals with direct gaps over 1.2 eV, it missed the refractive index measured below the gap by 3% on average."}, "notes": ["In a magnet one shift for all transitions is crude, and those within an ion's own shell, which colour many such crystals, are missing.", "The onsets share the error of HSE06's gap. In our tests on 44 magnetic insulators of 3d metals, HSE06 missed the measured gap, mostly an edge of absorption, by 0.7 eV on average, and was usually too wide.", "The remaining notes are on the crystal's structure and ground state.", "In our tests on five chlorides and bromides, the gap in r²SCAN with a U was up to 1.5 eV too narrow.", "r²SCAN+U can choose the wrong magnetic order, or give one to a crystal that really has none.", "With a U, an order of the d orbitals can distort a crystal far more than it really does."], "caution": "The crystal's structure or ground state is in some doubt; see the notes after the results.", "values": {"refractive_index_at_long_wavelengths": 1.82, "electronic_permittivity": 3.32, "refractive_index_at_589_nm": 1.86, "refractive_index_at_589_nm_by_polarisation": {"at 13° from c": 1.82, "along b": 1.84, "at 14° from a": 1.92}, "birefringence_at_long_wavelengths": 0.098, "birefringence_at_589_nm": 0.107, "abbe_number": 26, "onset_of_direct_absorption_at_1_per_μm_eV": 3.63, "onset_above_band_gap_eV": 0.11, "onset_of_direct_absorption_at_10_per_μm_eV": 3.72, "direct_absorption_at_589_nm_per_μm": 0, "efficiency_of_an_ideal_solar_cell_0.5_μm_thick_by_direct_absorption_percent": 0.7}, "structure": {"cell": {"a": 3.472, "b": 6.046, "c": 7.521, "beta": 116.86}, "sites": [["Cr", "2a", 0, 0, 0], ["Cl", "4e", 0.3632, 0.2235, 0.8607]], "relaxed_in": "r²SCAN+U (U = 1 eV on Cr)", "starting_structure": "a calculated one from the Open Quantum Materials Database"}, "ground_state": {"method": "r²SCAN+U", "program": "dft", "energy_above_hull_meV_per_atom": 0, "magnetic_order": "antiferromagnetic"}, "notes_on_the_results": {"notes": ["Every transition is moved up by 1.65 eV, which makes the least direct gap 3.63 eV, as in HSE06. The band gap in HSE06 is 3.53 eV, and without phonons nothing is absorbed between the two.", "The transition across r²SCAN+U's least direct gap is forbidden or nearly so: its Kane energy 2|p|²/m is under 0.01 eV. No transition at that point up to 3.0 eV higher has a mean Kane energy of 1 eV. But absorption is strong just above that gap, so the transition across the least direct gap doesn't describe the edge.", "The polarisations' onsets lie close together: their spread, from where one reaches 1 per μm to where all do, is 0.08 eV.", "Up to 11 eV, the mean ε₂, smoothed by 0.1 eV, has peaks of 1.5 at 3.8 eV, 3.3 at 6.9 eV, 4.2 at 8.8 eV and 2.9 at 10.2 eV.", "The remaining notes are on the crystal's structure and ground state.", "The crystal's relaxation began in space group P4_2/mnm with 6 atoms in the primitive cell, and didn't keep that symmetry.", "The lowest calculated mixture of competing phases rests on the fitted energy of Cr, with which that metal's compounds are usually off by 0.1 eV for each of its atoms, and seldom by over 0.3. Alloys and other metal-rich compounds of Cr are left out in r²SCAN+U, and one of them might lower the mixture."]}, "run_times": {"this_property": ["HSE06 single point with band energies (12 atoms, 30 k-points, bands at 8 k-points, spin-polarised): 39 s on 16 vCPUs (Intel Xeon).", "r²SCAN+U single point with independent-particle optics (12 atoms, 192 k-points, 129 bands, k·p interpolation between the k-points, spin-polarised): 72 s on 16 vCPUs (Intel Xeon).", "r²SCAN+U single point with independent-particle optics (12 atoms, 192 k-points, 1 k-point for the optics, 41 empty bands, spin-polarised): 29 s on 16 vCPUs (Intel Xeon).", "Together these used 37 vCPU-minutes."]}}